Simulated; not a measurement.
{"formula": "NiP2O7", "space_group": "C2", "property": "magnetic ground state among collinear orders", "method": {"name": "r²SCAN+U (U = 2.4 eV on Ni)", "program": "dft", "known_error": "On oxides and halides with a U in our tests, it told rightly whether a magnet has a net moment or is an antiferromagnet in 158 of 184, missed measured ordered moments by 0.3 μB on average, and gave an order to 10 of 11 that really have none. Its competing phases and elements may have used any of our builds. Put on one zero, their energies agreed within 0.13 meV per atom in nine of ten, but about one magnetic run in fifty ended in another state."}, "notes": ["The moments are spins alone, and a site's is that within a sphere whose radius is about 0.4 of its atom's shortest bond.", "A label such as O2 counts that element's sites, in the structure's order.", "In our tests on oxides of divalent Mn or Ni, the gap in r²SCAN with a U was mostly too narrow, by up to 1.8 eV."], "caution": "Some of these results are doubtful; see the notes after them.", "values": {"magnetic_order": "antiferromagnetic", "kind_of_order_is_decided_in_this_method": true, "net_moment_μB_per_formula_unit": 0.0, "site_moments_μB": {"Ni": [1.7, -1.7], "O2": [0.25, -0.25], "O3": [0.18, -0.18], "O4": [0.22, -0.22]}, "list_of_orders": [{"order": "parallel spins", "energy_meV_per_magnetic_atom": 0}, {"order": "spins opposed in none of the Ni–Ni pairs at 4.60 Å and 1/4 at 5.20 Å", "energy_meV_per_magnetic_atom": 16.0}, {"order": "spins opposed in none of the Ni–Ni pairs at 4.60 Å and half at 5.20 Å", "energy_meV_per_magnetic_atom": 31}, {"order": "the ground state's order (spins opposed in all of the Ni–Ni pairs at 4.60 Å and none at 5.20 Å)", "energy_meV_per_magnetic_atom": 44}]}, "structure": {"cell": {"a": 6.636, "b": 7.929, "c": 4.544, "beta": 102.14}, "sites": [["Ni", "2a", 0, 0, 0], ["P", "4c", 0.201, 0.645, 0.4151], ["O", "2b", 0, 0.5654, 0.5], ["O", "4c", 0.1492, 0.8121, 0.2579], ["O", "4c", 0.1411, 0.1715, 0.2952], ["O", "4c", 0.2336, 0.015, 0.7917]], "relaxed_in": "r²SCAN+U (U = 2.4 eV on Ni)", "starting_structure": "a calculated one from the Alexandria database"}, "ground_state": {"method": "r²SCAN+U", "program": "dft", "energy_above_hull_meV_per_atom": 226}, "notes_on_the_results": {"notes": ["By their coarse meshes of k-points, the list's energies can be several meV off.", "Another structure of this formula, one from the Materials Project in space group P2_1, lies 33 meV per atom below the crystal.", "Spins are opposed in all of the Ni–Ni pairs at 4.54 Å and in none at 5.17 Å. The spins form alternating (001) layers, 4.4 Å apart.", "This is the lowest state found from eight collinear starts. The list's distances and energies, per Ni, are from rougher runs with fewer k-points, on the structure relaxed from parallel spins. With the two compared states relaxed and with the full k-points, this state lies 6.7 meV per Ni below parallel spins. The list leaves out further states, from +59 up.", "This order ends lower than in the list, after a relaxation that strains the crystal by up to 1.8% and shifts atoms by up to 0.09 Å.", "The electrons with a U may settle in several states, and this is the lowest that a search found in this cell."]}}